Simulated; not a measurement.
{"formula": "CaMn2O4", "space_group": "Pbcm", "property": "sound speeds, the Debye temperature, and rough estimates of the thermal conductivity", "method": {"name": "Christoffel's equation for sound, starting from the crystal as relaxed in optB86b-vdW", "program": "VASP 6.6.1", "run_in": "optB86b-vdW", "by_quantity": ["Debye temperature, longitudinal speed of sound, transverse speed of sound: optB86b-vdW, from the elastic constants"], "in_general": "The elastic constants, from strained cells in the ground state's own method, give the speeds and the Debye temperature. Cahill's model gives the conductivity of a glass, and Slack's formula a rough one for the crystal, with no scattering calculated and the anharmonicity guessed from Poisson's ratio. In our test on 51 measured crystals, with r²SCAN's elastic constants, Slack's was typically off by a factor of 2.6, either way. The ground state's own program gives the stresses. Our own scripts fit the elastic constants to them, and apply the published formulas."}, "values": {"longitudinal_sound_speed_of_a_polycrystal_in_km/s": 6.71, "shear_sound_speed_of_a_polycrystal_in_km/s": 3.89, "Debye_mean_of_the_sound_speeds_in_km/s": 4.29, "highest_sound_speed_in_any_direction_in_km/s": 7.99, "lowest_sound_speed_in_any_direction_in_km/s": 3.52, "acoustic_impedance_of_a_polycrystal_in_MRayl": 31.5, "Debye_temperature_from_the_elastic_constants_in_K": 578, "least_lattice_thermal_conductivity_at_300_K_by_Cahill's_model_in_W/(m_K)": 1.33, "lattice_thermal_conductivity_at_300_K_by_Slack's_formula_in_W/(m_K)": 6.8}, "structure": {"cell": {"a": 3.167, "b": 9.883, "c": 9.662}, "sites": [["Ca", "4d", 0.1806, 0.1464, 0.25], ["Mn", "8e", 0.3031, 0.6144, 0.5679], ["O", "4c", 0.0932, 0.25, 0], ["O", "4d", 0.3082, 0.8169, 0.25], ["O", "8e", 0.3051, 0.5276, 0.108]], "relaxed_in": "optB86b-vdW", "starting_structure": "a measured one from the Crystallography Open Database"}, "notes_on_the_results": {"notes": ["Sound, from the elastic constants by VASP's optB86b-vdW: in a polycrystal 6.71 km/s lengthwise and 3.89 in shear, from a bulk modulus of 117 GPa, a shear modulus of 71.1 GPa and a density of 4.70 g/cm³. Its acoustic impedance is 31.5 MRayl.", "The three waves' speeds in km/s are 6.04, 3.79 and 3.68 along a; 6.25, 4.29 and 3.79 along b; 7.99, 4.29 and 3.68 along c. Over all directions they range from 3.52 to 7.99.", "Debye temperature: 578 K, from a mean speed of 4.29 km/s, which is over the single crystal's directions and weights the slowest waves most.", "Cahill's model gives 1.33 W/(m K) at 300 K for the conductivity that its lattice would have as a glass, which is roughly the least that it could have.", "Slack's formula gives 6.8 W/(m K) at 300 K, for 28 atoms in the primitive cell and a Grüneisen parameter of 1.48, which is only guessed from Poisson's ratio, 0.25. No scattering of phonons was calculated."]}, "run_times": {"this_calculation": ["The learned potential PET-OMat, finite-difference Hessian to precondition DFT's relaxation, 7 runs (56 atoms): 13 to 21 s each on 4 vCPUs (AMD EPYC), summing to 1.9 min.", "VASP, optB86b-vdW relaxation in a fixed cell for the elastic constants, 7 runs (56 atoms, 45 k-points, spin-polarised): from 50 min (3 steps) to 2.1 h (4 steps) on 32 vCPUs (Intel Xeon), summing to 11 h.", "Together these used 344 vCPU-hours."]}}